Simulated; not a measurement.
{"subject": "Diffusion of one Pb adatom on Mo(110)", "series": ["Adatoms on Mo(110), in which the adatom changes", "Pb adatoms on metals' bcc (110) faces, in which the substrate's metal changes"], "substrate": "The cell has Mo₆₄ and one adatom, in 10.89 × 10.89 Å at 109°, and is 22.2 Å high. It was cut from the bcc crystal (a = 3.143 Å in r²SCAN+rVV10), with close-packed rows along x, and its lowest 32 atoms are held. The clean slab was relaxed in each semilocal method, also from one random shake, which found nothing lower by over 0.02 eV. No other reconstruction was tried, whatever the real face does.", "method": {"r²SCAN+rVV10": "Plane-wave PAW in the DFT code, with a cutoff of 450 eV (the middle of a smooth one), 3 × 3 k-points centred on Γ, Gaussian smearing of 0.15 eV extrapolated to zero, and a dipole correction. Sites and saddles were run without spin, unless a test of each found a lower magnetic state. Each site and saddle is converged to 0.03 eV/Å on DFT's own forces, and each saddle's DFT curvature along its path is negative or nearly zero, unless a doubt says otherwise. Forces had an SCF tolerance of 1e-6 eV an atom, which is looser than the default. Each energy had the default, and the program's search for lower electronic states.", "PBEsol": "Converged in the same way at its own lattice constant (-0.4%), with a cutoff of 420 eV. Its points began at r²SCAN+rVV10's, and it had no search of its own for other sites or paths.", "RPBE": "Converged in the same way at its own lattice constant (+1.0%), with a cutoff of 420 eV. Its points began at r²SCAN+rVV10's, and it had no search of its own for other sites or paths.", "search": "The learned potential PET-MAD-S v1.6.0 and then PET-OMAD-S v1.0.0, corrected to this case's 10 r²SCAN+rVV10 points, proposed the structures. From 6 unlike places it found 1 site and traced 2 paths between sites, and 4 exchanges with one surface atom, of which DFT followed the lowest if it came within about 0.6 eV of the hops. Every energy here is DFT's, but which sites a saddle joins, and the stability of each point in other directions, rest on that corrected potential. An exchange that DFT didn't follow can still end far below the adatom's lowest site.", "left_out": "The energies have no zero-point or thermal part, and no spin–orbit coupling. The cell is neutral, and the surface has no defects but those named."}, "known_errors": ["Against 87 measured barriers on flat faces, mostly of metals, r²SCAN+rVV10's median error is 26% (0.08 eV), more often too high than too low, which misses our mark of 20%. Between cases that share an adatom or a substrate and differ by over 0.1 eV, it has the right order in 169 of 186 pairs, with a mean error of 47% of the mean difference. The measurements have errors too, and those of different laboratories sometimes differ severalfold. On the 67 that all three have, the median errors are 25% in r²SCAN+rVV10, 26% in PBEsol and 19% in RPBE.", "Against 26 measured adsorption energies of metal atoms, nearly all on metals, r²SCAN+rVV10's median error is 26% (0.53 eV; always guessing the measured median gives 15%), and it binds too strongly in 21. That misses our mark of 10%.", "A harder search from other starts, begun on another potential, was made for 24 random cases of this sort. It changed none of 31 barriers by over 0.03 eV, and 2 more had a value in only one of the searches. Rearranged structures are only met by chance, and it met one over 0.1 eV below the usual search's lowest in 1 of those cases. In one its lowest site was 1.6 eV (20%) higher.", "In 15 random cases on flat metals, two more layers with a finer k-mesh and more vacuum changed barriers by a mean of 0.01 eV (2% of their mean size) and at most 0.03 eV, and adsorption energies by a mean of 0.04 eV (1% or less of their mean size) and at most 0.14 eV. In 1 case the larger cell gave no barrier. In one more the two cells' lowest sites were unlike structures, 2.8 eV apart.", "In 11 random cases on flat metals, a wider cell changed barriers by a mean of 0.01 eV (3% of their mean size) and at most 0.07 eV, and adsorption energies by a mean of 0.04 eV (1% of their mean size) and at most 0.11 eV. In one more the two cells' lowest sites were unlike structures, 1.1 eV apart."], "meanings": "An adsorption energy is from the clean slab and the free atom, and is negative where the atom binds. A barrier for hopping is the highest saddle on the lowest route that was found from the adatom's lowest site to a copy of it, less that site's energy. A structure counts as rearranged, and not as a site, if an atom of the slab has left its place, or if the adatom lies over 2 Å below where it would touch the slab from above (by covalent radii).", "energies_eV": {"barrier for hopping, in the easiest direction": {"r²SCAN+rVV10": 0.312, "PBEsol": 0.303, "RPBE": 0.255}, "adsorption energy": {"r²SCAN+rVV10": -4.185, "PBEsol": -4.321, "RPBE": -3.487}}, "agreement_between_methods": ["The barrier for hopping spans 0.057 eV among these 3 methods, or 20% of their mean size.", "The adsorption energy spans 0.834 eV among these 3 methods, or 21% of their mean size.", "They agree on the sign of each energy that more than one of them gives."], "rates_per_second": {"about": "At 25, 100, 250 and 400 °C, for crossing one copy of that saddle from the site that its barrier counts from, by transition-state theory with no tunnelling or recrossing. Every method takes r²SCAN+rVV10's prefactors, which treat the adatom alone, on a held slab, as a quantum harmonic oscillator. The prefactors haven't been checked against measurements, and an error of 0.1 eV in a barrier changes a rate 49-fold at 25 °C and 5.6-fold at 400 °C.", "hopping, in the easiest direction": {"prefactor": "1.3e12, 1.3e12, 1.3e12, 1.3e12 (from vibrations of 1.1, 1.7 and 2.9 THz at the site, and 1.5 and 3.0 THz across the saddle)", "r²SCAN+rVV10": "6.7e6, 7.7e7, 1.2e9, 5.8e9", "PBEsol": "9.5e6, 1.0e8, 1.5e9, 6.7e9", "RPBE": "6.1e7, 4.5e8, 4.4e9, 1.5e10", "fastest_over_slowest": "9.2, 5.9, 3.5, 2.7"}}, "routes_in_r²SCAN+rVV10": {"barrier for hopping, in the easiest direction": "Routes of this height span the whole plane. On the corrected potential one of them has 1 move, of 2.7 Å, and advances by (-0.9, 2.6) Å."}, "sites_and_saddles_in_r²SCAN+rVV10": {"lowest site": {"place": "a long bridge (the lattice's own site)", "nearest_neighbours_A": "2 Mo at 2.85, 2 Mo at 3.18", "height_over_the_clean_slab's_outermost_atom_A": 2.33, "most_displaced_atom_of_the_slab": "Mo, by 0.07 Å", "adatom's_Bader_charge_e": -0.05, "adatom's_Hirshfeld_moment_muB": 0.0, "change_in_the_work_function_eV": -0.09, "atoms_around_the_adatom_A": "Pb 0.00 0.00 0.00; Mo 0.95 1.34 -2.33; Mo -0.95 -1.34 -2.33; Mo -1.81 1.28 -2.28; Mo 1.81 -1.28 -2.28; Mo 0.00 0.00 -4.46; Mo -3.64 -1.27 -2.32; Mo 0.01 -3.85 -2.32; Mo -0.01 3.85 -2.32; Mo 3.64 1.28 -2.32"}, "saddle of the hop": {"energy_over_the_lowest_site_eV": 0.312, "place": "a short bridge", "nearest_neighbours_A": "2 Mo at 2.84", "height_over_the_clean_slab's_outermost_atom_A": 2.43, "most_displaced_atom_of_the_slab": "Mo, by 0.09 Å", "adatom's_Bader_charge_e": 0.05, "adatom's_Hirshfeld_moment_muB": 0.0, "change_in_the_work_function_eV": -0.14, "adatom's_rough_share_of_the_motion_along_the_path": 0.98, "atoms_around_the_adatom_A": "Pb 0.00 0.00 0.00; Mo -0.46 1.37 -2.45; Mo 0.45 -1.38 -2.45; Mo 2.24 1.26 -2.39; Mo -2.25 -1.27 -2.39; Mo 3.16 -1.29 -2.41; Mo -3.17 1.28 -2.41"}}, "clean_surface": {"work_function_eV": {"r²SCAN+rVV10": 4.75, "PBEsol": 4.72, "RPBE": 4.43}, "top_layer's_d_band_centre_from_the_Fermi_level_eV": {"r²SCAN+rVV10": {"Mo": -0.22}}}, "free_atom": {"moment_muB": {"r²SCAN+rVV10": 2.0, "PBEsol": 2.0, "RPBE": 2.0}, "has_fractional_occupations_in": ["PBEsol"]}, "run_times": ["r²SCAN+rVV10 relaxation of a bulk metal in the DFT code (1 atoms): 9 s on 8 vCPUs (AMD EPYC).", "r²SCAN+rVV10 relaxation of a clean slab (64 atoms): 388 s on 16 vCPUs (AMD EPYC).", "search for sites and paths on the learned potential PET-MAD-S v1.6.0 (65 atoms): 212 s on 8 vCPUs (Intel Xeon).", "r²SCAN+rVV10 single points that steer the search in the DFT code, 2 runs (65 atoms): 9 to 15 s each on one H100.", "search for sites and paths on the learned potential PET-OMAD-S v1.0.0, corrected to the DFT points so far, 2 runs (65 atoms): 99 to 252 s each on 8 vCPUs (AMD EPYC, Intel Xeon).", "r²SCAN+rVV10 points that settle a minimum, and its search for lower states, in the DFT code (65 atoms): 38 s on one H100.", "r²SCAN+rVV10 points that settle a saddle, and its search for lower states, in the DFT code (65 atoms): 61 s on one H100.", "r²SCAN+rVV10 single point of a clean slab, with the search for lower states, in the DFT code (64 atoms): 391 s on 16 vCPUs (AMD EPYC).", "r²SCAN+rVV10 states of a free atom in the DFT code (1 atoms): 122 s on 8 vCPUs (AMD EPYC).", "r²SCAN+rVV10 single points for the adatom's vibrations in the DFT code, 2 runs (65 atoms): 20 to 24 s each on one H100.", "PBEsol relaxation of a bulk metal in the DFT code (1 atoms): 7 s on 8 vCPUs (AMD EPYC).", "PBEsol relaxation of a clean slab, 2 runs (64 atoms): 19 to 195 s each on 16 vCPUs (AMD EPYC).", "PBEsol single point of a clean slab, with the search for lower states, in the DFT code (64 atoms): 199 s on 16 vCPUs (AMD EPYC).", "PBEsol states of a free atom in the DFT code (1 atoms): 67 s on 8 vCPUs (AMD EPYC).", "PBEsol points that settle a minimum, and its search for lower states, in the DFT code (65 atoms): 28 s on one H100.", "PBEsol points that settle a saddle, and its search for lower states, in the DFT code (65 atoms): 27 s on one H100.", "RPBE relaxation of a bulk metal in the DFT code (1 atoms): 7 s on 8 vCPUs (AMD EPYC).", "RPBE relaxation of a clean slab, 2 runs (64 atoms): 21 to 323 s each on 16 vCPUs (AMD EPYC).", "RPBE single point of a clean slab, with the search for lower states, in the DFT code (64 atoms): 215 s on 16 vCPUs (AMD EPYC).", "RPBE states of a free atom in the DFT code (1 atoms): 34 s on 8 vCPUs (AMD EPYC).", "RPBE points that settle a minimum, and its search for lower states, in the DFT code (65 atoms): 28 s on one H100.", "RPBE points that settle a saddle, and its search for lower states, in the DFT code (65 atoms): 35 s on one H100."]}